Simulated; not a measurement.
{"formula": "Ni3PdZn4", "space_group": "R-3m", "property": "Bader charges", "method": {"name": "r²SCAN, with Bader's analysis of the density", "program": "our DFT code", "known_error": "In our tests on over 100 crystals, our DFT code's and VASP's mean charges of an element differed by 0.01 e in the median, and by about 0.3 e at most, in perchlorates, where our DFT code's match a calculation with all the electrons."}, "notes": ["Sites are numbered by element in the order of the structure's list, and are given only where an element's atoms differ by 0.05 e or more.", "A Bader charge is not an oxidation state: in a salt it's usually smaller, and in an alloy it also counts how the atoms share the space.", "Our own script averages the atoms' charges, and gives any maximum of the density on a bond between two like atoms of a non-metal or metalloid to those atoms.", "Electrons between the atoms, as in an electride, count as an atom's unless the density has a maximum there."], "caution": "The crystal's structure or ground state is in some doubt; see the notes after the results.", "values": {"mean_charges_e": {"Ni": -0.2, "Pd": -0.59, "Zn": 0.3}, "charges_of_unlike_sites_e": {"Ni1": -0.25, "Ni2": -0.18, "Zn1": 0.33, "Zn2": 0.27}, "mean_basin_volumes_Å3": {"Ni": 12.3, "Pd": 16.2, "Zn": 11.2}}, "structure": {"cell": {"a": 4.098, "c": 20.17}, "sites": [["Ni", "3a", 0, 0, 0], ["Ni", "6c", 0, 0, 0.2506], ["Pd", "3b", 0, 0, 0.5], ["Zn", "6c", 0, 0, 0.1212], ["Zn", "6c", 0, 0, 0.3721]], "relaxed_in": "r²SCAN", "starting_structure": "a calculated one from the Alexandria database"}, "ground_state": {"method": "r²SCAN", "program": "our DFT code", "energy_above_hull_meV_per_atom": 38, "magnetic_order": "ferromagnetic", "kind_of_order_is_decided_in_this_method": false}, "notes_on_the_results": {"notes": ["The remaining notes are on the crystal's structure and ground state.", "The magnetic order is undecided, since the lowest states are too close to rank with confidence. DFT often gives a metal weak moments that the real one lacks, so this one's may not be real."]}, "run_times": {"this_property": ["Our DFT code, r²SCAN single point with Bader charges (8 atoms, 864 k-points, spin-polarised): 1.7 min on 4 vCPUs (AMD EPYC)."]}}